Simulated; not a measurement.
{"formula": "Tl2ZnCoF6", "space_group": "Fm-3m", "property": "refractive index and optical absorption", "method": {"name": "r²SCAN+U by independent particles, moved to HSE06's gap, without excitons, local fields, phonons or spin–orbit coupling", "program": "dft", "known_error": "We have no test on magnets, and in our tests on 54 other crystals with direct gaps over 1.2 eV, it missed the refractive index measured below the gap by 3% on average."}, "notes": ["In a magnet one shift for all transitions is crude, and those within an ion's own shell, which colour many such crystals, are missing. Its magnetic order, with its orbitals, has less symmetry than the given structure, and so adds to any difference between polarisations. Domains, or warmth, would average that part out. If p, d or f levels of Tl form a band edge, spin–orbit coupling mixes them, which can brighten a weak or forbidden transition, though not one that parity forbids, and can shrink the spread between polarisations.", "Spin–orbit coupling, which is left out, narrows the band gap by an estimated 0.07 eV, and may move the onsets by as much.", "The onsets share the error of HSE06's gap. In our tests on 44 magnetic insulators of 3d metals, HSE06 missed the measured gap, mostly an edge of absorption, by 0.7 eV on average, and was usually too wide.", "The remaining notes are on the crystal's structure and ground state.", "In our tests on five chlorides and bromides, the gap in r²SCAN with a U was up to 1.5 eV too narrow. We have tested no fluoride, whose gap may be several eV too narrow.", "r²SCAN+U can choose the wrong magnetic order, or give one to a crystal that really has none.", "With a U, an order of the d orbitals can distort a crystal far more than it really does."], "caution": "Some of these results are doubtful; see the notes after them.", "values": {"refractive_index_at_long_wavelengths": 1.82, "electronic_permittivity": 3.31, "refractive_index_at_589_nm": 1.85, "abbe_number": 35, "onset_of_direct_absorption_at_1_per_μm_eV": 5.11, "onset_above_band_gap_eV": 0.38, "onset_of_direct_absorption_at_10_per_μm_eV": 5.37, "direct_absorption_at_589_nm_per_μm": 0, "efficiency_of_an_ideal_solar_cell_0.5_μm_thick_by_direct_absorption_percent": 0.0}, "structure": {"cell": {"a": 8.259}, "sites": [["Tl", "8c", 0.25, 0.25, 0.25], ["Zn", "4a", 0, 0, 0], ["Co", "4b", 0.5, 0.5, 0.5], ["F", "24e", 0.2491, 0, 0]], "relaxed_in": "r²SCAN+U (U = 2.3 eV on Co)", "starting_structure": "a calculated one from the Alexandria database"}, "ground_state": {"method": "r²SCAN+U", "program": "dft", "energy_above_hull_meV_per_atom": 2, "magnetic_order": "antiferromagnetic"}, "notes_on_the_results": {"notes": ["Every transition is moved up by 0.83 eV, which makes the least direct gap 4.76 eV, as in HSE06. The band gap in HSE06 is 4.73 eV, and without phonons nothing is absorbed between the two.", "The transition across r²SCAN+U's least direct gap is forbidden or nearly so: its Kane energy 2|p|²/m is under 0.01 eV. The first transition at that point whose mean Kane energy is 1 eV or more lies 0.35 eV higher.", "Direct absorption that is under 1 per μm, but can still matter in a thick piece, begins at the least direct gap of 4.76 eV.", "Some polarisation reaches 1 per μm at 5.10 eV, and at 5.18 eV all of them do, a spread of 0.08 eV.", "Up to 12 eV, the mean ε₂, smoothed by 0.1 eV, has peaks of 4.3 at 7.0 eV and 6.0 at 9.3 eV.", "The order of its spins splits polarisations that the given structure makes alike, so the spread of the onsets is unsure, and the birefringence may owe something to that order.", "The remaining notes are on the crystal's structure and ground state.", "The crystal's relaxation began in space group I4/mmm with 10 atoms in the primitive cell, and ended within 0.03 Å of the higher symmetry of space group Fm-3m."]}, "run_times": {"this_property": ["HSE06 single point with band energies (20 atoms, 24 k-points, bands at 4 k-points, spin-polarised): 38 s on 16 vCPUs (Intel Xeon).", "r²SCAN+U single point with independent-particle optics (20 atoms, 216 k-points, 168 bands, k·p interpolation between the k-points, spin-polarised): 8.3 min on 16 vCPUs (Intel Xeon).", "r²SCAN+U single point with independent-particle optics (20 atoms, 216 k-points, 1 k-point for the optics, 45 empty bands, spin-polarised): 2.4 min on 16 vCPUs (Intel Xeon).", "Together these used 3.0 vCPU-hours."]}}